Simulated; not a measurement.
{"material": "amorphous Si₅₆Ba₃₄B₁₀ oxynitride with 25% N", "nominal_atomic_percent": {"B": 4.11, "Ba": 13.99, "N": 14.72, "O": 44.15, "Si": 23.03}, "how_its_cells_were_made": "The learned potential PET-MAD-S 1.6 cooled 6 melts of about 98 atoms (starting temperature 3800 to 4500 K) at 110 to 120 K/ps, with its pressure corrected to DFT's, to 45% of their starting temperature, and then to 300 K in a few ps. VASP, in r²SCAN+rVV10 without spin, then relaxed each glass's atoms and volume at 0 K. Springs kept the hot anions from pairing. So fast a quench leaves more disorder than a real glass has, and the composition may really crystallise or unmix.", "caution": "Some of these results are doubtful; see the notes after them.", "cell": "Number 3 of 6. One cell's values scatter about the glass's.", "atoms_in_the_cell": {"B": 4, "Ba": 13, "N": 14, "O": 42, "Si": 22}, "structure": {"method": "A learned potential's quench, last relaxed in r²SCAN+rVV10 by our DFT code.", "cubic_cell_side_angstrom": 11.478, "positions_angstrom": {"B": [[3.0, 10.8, 8.68], [0.44, 3.85, 4.25], [4.82, 8.02, 6.55], [1.45, 8.08, 4.89]], "Ba": [[10.61, 10.82, 8.22], [8.39, 8.8, 5.58], [5.25, 11.08, 5.98], [6.72, 10.5, 2.01], [10.37, 0.83, 3.84], [8.42, 5.31, 3.47], [1.66, 1.88, 7.1], [5.71, 3.76, 9.23], [3.5, 5.15, 5.21], [9.6, 3.78, 8.59], [6.96, 8.25, 9.71], [3.16, 1.66, 2.71], [0.83, 9.18, 1.36]], "N": [[4.4, 7.59, 5.37], [1.15, 2.35, 11.34], [2.92, 3.01, 9.25], [11.26, 4.97, 4.1], [7.52, 3.39, 11.36], [1.86, 10.16, 8.78], [1.0, 6.96, 5.71], [6.07, 11.15, 10.57], [10.27, 2.51, 0.54], [3.69, 1.11, 11.27], [11.09, 11.29, 11.24], [3.49, 5.71, 9.7], [4.1, 0.07, 8.59], [1.75, 4.84, 7.48]], "O": [[0.32, 11.26, 5.8], [5.01, 7.43, 2.67], [2.88, 0.32, 5.26], [2.61, 6.17, 0.86], [0.96, 7.73, 3.6], [7.89, 10.83, 7.19], [7.01, 5.74, 10.21], [11.07, 1.72, 9.26], [5.02, 3.55, 6.37], [0.01, 8.45, 9.48], [4.74, 7.35, 0.01], [6.08, 9.38, 4.2], [9.26, 8.35, 8.04], [3.22, 4.39, 2.92], [6.69, 1.67, 6.81], [6.39, 5.6, 1.31], [1.99, 9.27, 5.21], [2.41, 8.12, 10.6], [3.29, 3.64, 0.47], [8.22, 2.42, 2.4], [9.61, 6.74, 10.09], [0.97, 2.71, 4.47], [0.97, 4.26, 1.66], [8.64, 10.37, 10.48], [10.98, 7.18, 0.94], [9.42, 1.6, 6.89], [9.93, 7.23, 4.42], [11.04, 6.33, 7.95], [6.89, 6.91, 4.52], [7.96, 1.19, 9.06], [5.67, 1.44, 3.03], [5.33, 8.58, 7.56], [8.35, 0.84, 0.22], [11.14, 4.86, 10.98], [9.41, 10.39, 1.76], [7.84, 0.52, 4.17], [1.96, 7.53, 8.06], [7.51, 4.13, 7.15], [8.9, 5.53, 0.77], [1.24, 11.05, 3.29], [6.96, 8.2, 0.95], [7.1, 3.12, 4.63]], "Si": [[7.59, 0.19, 10.28], [11.28, 1.42, 10.84], [1.61, 10.85, 4.87], [0.13, 3.59, 0.46], [11.39, 6.61, 4.38], [4.61, 0.32, 10.19], [7.43, 5.05, 0.11], [8.06, 0.93, 7.35], [5.8, 7.15, 1.26], [2.78, 2.48, 10.86], [9.58, 10.94, 0.3], [7.12, 1.83, 3.58], [5.61, 7.82, 4.17], [1.63, 8.57, 9.23], [10.31, 7.49, 8.85], [3.32, 6.75, 10.97], [2.61, 4.6, 8.89], [10.23, 6.17, 0.04], [1.09, 6.38, 7.3], [6.58, 3.23, 6.22], [2.57, 4.68, 1.51], [8.56, 2.47, 0.77]]}}, "density": {"method": "The volume that VASP's r²SCAN+rVV10 gave after the learned potential's quench.", "known_error": "It was 4% from the measured density (root mean square) in 45 oxide glasses and dense films.", "g_per_cm3": 3.64}, "thermal_conductivity": {"method": "Calculated by the harmonic theory of Allen and Feldman, in r²SCAN+rVV10 without spin, by our plane-wave PAW DFT code. That relaxed the cell's atoms again at its volume, to 0.003 eV/Å, and found its force constants by perturbation theory, at 500 eV and Γ. They were interpolated to 4×4×4 wavevectors, with the long-ranged forces of the Born charges. A mode's diffusivity sums its couplings to the others by the heat flux, and we gave that sum's delta function a Gaussian's standard deviation of 1.4 meV, which is four spacings of the lower half of the modes. The modes have Bose–Einstein statistics, and the structure is frozen at every temperature. Anharmonicity, the long free paths of sound waves, any electrons' heat and a film's interfaces are left out.", "known_error": "It usually reads low, and it failed its check on films. For about 55 bulk oxide glasses at room temperature, it gave a median 0.8 of the measured value, and 0.65 to 1.1 for eight in ten. About a quarter of those were measured as diffusivities, which we multiplied by our own heat capacities. For 19 oxide and nitride films the median was 0.8 too, but that range was 0.5 to 1.6, and it predicted the changes between one laboratory's films no better than assuming none. In–Zn and In–Ga–Zn oxides read 0.45 to 0.75, and no oxide of Hf or Zr could be checked. Other temperatures are nearly unchecked, and the cold values can be much lower still, as Si₃N₄'s was at 100 K.", "cautions": ["Some of these results are doubtful; see the notes after them."], "at_300_k_w_per_m_k": 0.46, "along_x_y_and_z_at_300_k_w_per_m_k": [0.49, 0.43, 0.459], "by_temperature_w_per_m_k": {"100 K": 0.277, "150 K": 0.348, "200 K": 0.397, "250 K": 0.433, "300 K": 0.46, "400 K": 0.497, "500 K": 0.52, "600 K": 0.536}, "notes_on_the_results": {"cautions": ["In this cell, some interpolated modes away from Γ are imaginary, and are left out."]}}, "dielectric_response": {"method": "Perturbation theory in r²SCAN+rVV10 by our DFT code, on a shifted 2×2×2 mesh, with the ions' part from the harmonic modes at Γ. One soft mode can dominate that part in a cell.", "known_error": "These weren't themselves checked against measurements. In 356 oxide cells both constants were a median 2% above those of a method in VASP, whose static constant erred by about 25% against measured oxides. That one was 1.6 to 1.8 times too high for five of nine films with much La or Zr, and only 0.4 to 0.6 of the four highest measured constants, those of Nb₂O₅, SrTa₂O₆, LaLuO₃ and a bismuth borate.", "electronic_dielectric_constant": 2.88, "static_dielectric_constant": 11.5, "mean_born_charges_e": {"B": 1.6, "Ba": 2.64, "N": -2.06, "O": -1.85, "Si": 2.99}}, "notes_on_the_results": {"caution": ["In this cell, as last relaxed in r²SCAN+rVV10 by our DFT code, boron has only two neighbours within 2 Å at 3 of 4 sites. The learned potential's fast quench often leaves such atoms, which a real glass needn't have. In r²SCAN+rVV10, cells with them typically have a harmonic mode at 1,800 to 2,100 cm⁻¹, which cells without them lack."]}, "run_times": ["r²SCAN+rVV10 relaxation, perturbation theory with a field and Allen–Feldman sums in our DFT code (95 atoms): 541 s on 16 vCPUs (AMD EPYC)."]}